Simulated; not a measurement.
{"formula": "LiNiPO4", "space_group": "Pnma", "property": "relaxed structure and ground state", "method": {"name": "vdW-DF2", "program": "VASP 6.6.1", "in_general": "The crystal is relaxed with density functional theory in VASP, a plane-wave PAW code, using vdW-DF2, a nonlocal van der Waals functional, with spin. DFT starts from a learned potential's guess (PET-MAD or PET-OMat) where that lies near the starting structure, and from the starting structure too where the guess goes far. A few collinear magnetic orders are tried wherever a moment survives, and the relaxation keeps the starting symmetry unless such an order lowers it. All this is at 0 K, for perfectly ordered crystals, without zero-point energy, spin–orbit coupling or a Hubbard U. VASP gives the energies, forces and stresses, and our own optimiser moves the atoms and the cell, with the stress corrected for the finite cutoff.", "caveats": ["This functional's exchange is a GGA's, which makes a magnetic insulator's gap far too narrow, or closes it. In our test rev-vdW-DF2 gave NiCl₂ 1.0 eV, where HSE06 gave 4.2."]}, "notes": ["This functional's exchange is a GGA's, which makes a magnetic insulator's gap far too narrow, or closes it. In our test rev-vdW-DF2 gave NiCl₂ 1.0 eV, where HSE06 gave 4.2."], "values": {"volume_Å3_per_atom": 10.51, "density_g_per_cm3": 3.63, "formation_energy_eV_per_atom": -2.041, "band_gap_eV": 1.6, "least_direct_gap_eV": 1.64, "magnetic_order": "antiferromagnetic", "net_spin_moment_μB_per_formula_unit": 0.0, "largest_atomic_spin_moment_μB": 1.58}, "structure": {"cell": {"a": 10.272, "b": 5.999, "c": 4.774}, "sites": [["Li", "4a", 0, 0, 0], ["Ni", "4c", 0.2238, 0.25, 0.483], ["P", "4c", 0.4066, 0.25, 0.9174], ["O", "4c", 0.0482, 0.25, 0.7057], ["O", "4c", 0.4029, 0.25, 0.2406], ["O", "8d", 0.1644, 0.5433, 0.275]], "relaxed_in": "vdW-DF2", "starting_structure": "a measured one from the Crystallography Open Database", "before_relaxation": {"space_group": "Pnma", "cell": {"a": 10.032, "b": 5.854, "c": 4.677}, "sites": [["Li", "4a", 0, 0, 0], ["Ni", "4c", 0.2244, 0.25, 0.4825], ["P", "4c", 0.4057, 0.25, 0.9167], ["O", "4c", 0.0508, 0.25, 0.6978], ["O", "4c", 0.3992, 0.25, 0.2427], ["O", "8d", 0.1668, 0.5439, 0.2783]]}}, "measured": ["Measured at an unlisted temperature: a = 10.032 Å, b = 5.854 Å and c = 4.677 Å (Abrahams and Easson, Acta Crystallographica C, 1993; COD 2001689). The relaxed volume is 7.1% larger. In the measured cell, the relaxed fractional coordinates put every atom within 0.05 Å of its measured place."], "notes_on_the_results": {"notes": ["Relaxed LiNiPO₄: space group Pnma, 28 atoms in the primitive cell, 10.51 Å³ per atom, 3.63 g/cm³", "Neighbours: Li has 6 O (2 at 2.11, 2 at 2.15 and 2 at 2.19 Å) [LiO₆ octahedron, angles 72 to 108°]. Ni has 6 O at 2.09 to 2.19 Å [NiO₆ octahedron, angles 69 to 113°]. P has 4 O (1 at 1.54, 1 at 1.57 and 2 at 1.59 Å). O1 has 1 P at 1.57 Å, 1 Ni at 2.09 Å and 2 Li at 2.11 Å. O2 has 1 P at 1.54 Å, 1 Ni at 2.17 Å and 2 Li at 2.19 Å. O3 has 1 P at 1.59 Å, 2 Ni at 2.11 and 2.19 Å and 1 Li at 2.15 Å. The shortest Li–Li distance is 3.00 Å, Li–Ni 3.21 Å and Ni–Ni 3.87 Å.", "Formation energy: −2.041 eV per atom, from bcc Li (space group Im-3m), ferromagnetic fcc Ni (space group Fm-3m), black P (space group Cmce; measured enthalpies usually start from red P or else from white P, which lies higher) and O₂ molecules.", "Magnetism: antiferromagnetic, with no net moment. Spins are opposed in all of the Ni–Ni pairs at 3.87 Å and in none at 4.77 Å. The spins form alternating (010) layers, 3.0 Å apart. The moments within atomic spheres, whose radii are about 0.4 of each atom's shortest bond and so grow with it, are Ni ±1.58, O1 ±0.04, O2 ±0.04 μB.", "This is the lowest state found from 14 collinear starts. On the structure relaxed from parallel spins, rougher runs with fewer k-points give the states these energies in meV per Ni, by the share of Ni–Ni pairs that are opposed: this order (all at 3.87 Å, all at 5.50 Å and none at 5.60 Å), −27; half at 3.87 Å, half at 5.50 Å and all at 5.60 Å, −22; half at 3.87 Å, half at 5.50 Å and none at 5.60 Å, −21; half at 3.87 Å, half at 5.50 Å and half at 5.60 Å, −20; parallel, 0. With each relaxed and with the full k-points, this state lies 27 meV per Ni below parallel spins. The list leaves out further states, from −19.1 up.", "Band gap (vdW-DF2): 1.60 eV, indirect, from Γ to the zone-boundary point k = (0, 0.5, 0.5). The least direct gap is 1.64 eV, at the zone-boundary point k = (0, 0.5, 0.5). Here k is in the reciprocal axes of the conventional cell."]}, "run_times": {"this_calculation": ["The learned potential PET-OMat, first guess at the structure, which DFT may not use (28 atoms): 10 s on 4 vCPUs (AMD EPYC).", "VASP, vdW-DF2 single point, 20 runs: from 50 s (28 atoms, 18 k-points, light settings) to 9.7 min (56 atoms, 12 k-points, spin-polarised, light settings) on 32 vCPUs, summing to 75 min.", "The learned potential PET-OMat, finite-difference Hessian to precondition DFT's relaxation, 2 runs (28 atoms): 12 to 13 s each on 4 vCPUs (AMD EPYC).", "VASP, vdW-DF2 relaxation, 2 runs (28 atoms, 18 k-points, spin-polarised): 8.2 min (4 steps) and 9.0 min (3 steps) on 32 vCPUs.", "VASP, vdW-DF2 single point with band energies (28 atoms, 105 k-points, bands at 109 k-points, spin-polarised): 15 min on 32 vCPUs (AMD EPYC).", "Together these used 57 vCPU-hours."]}}